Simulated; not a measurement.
{"formula": "Mn3Al", "space_group": "Pmmm", "property": "plasma frequency and Fermi velocity", "method": {"name": "r²SCAN", "program": "The DFT code and BoltzTraP2 26.3.1", "known_error": "In our tests on 28 metals, its plasma frequencies missed the measured ones by 13% in the median and were mostly too high, most of all in the magnets Fe and FeSn, at 1.7 and 2.6 times the measured."}, "notes": ["BoltzTraP2 interpolated the bands from 296 irreducible k-points. The sums over the Fermi surface are at 300 K, without spin–orbit coupling. The plasma frequency is Drude's, unscreened. All electrons are taken to have one mean free path λ, which isn't calculated. Correlations that make electrons heavier are left out.", "These are the figures of the magnetic order that is given, and can change much with that order.", "The remaining notes are on the crystal's structure and ground state.", "r²SCAN can give a metal moments that are too large, or that the real one lacks, and can choose the wrong order.", "r²SCAN's large moments on Mn made several metals' volumes over 5% too large in our tests."], "caution": "The crystal's structure or ground state is in some doubt; see the notes after the results.", "structure": {"cell": {"a": 3.004, "b": 3.228, "c": 5.736}, "sites": [["Mn", "1a", 0, 0, 0], ["Mn", "2t", 0.5, 0.5, 0.2425], ["Al", "1c", 0, 0, 0.5]], "relaxed_in": "r²SCAN", "starting_structure": "a calculated one from the Alexandria database"}, "values": {"plasma_frequency_eV": 2.62, "rms_fermi_velocity_1e5_m_per_s": 2.83, "resistivity_times_mean_free_path_1e-16_ohm_m2": 21.4, "lowest_plasma_frequency_eV": 1.38, "highest_plasma_frequency_eV": 3.93, "resistivity_times_mean_free_path_along_best_axis_1e-16_ohm_m2": 10.1, "resistivity_times_mean_free_path_along_worst_axis_1e-16_ohm_m2": 65.9}, "ground_state": {"method": "r²SCAN", "program": "dft", "energy_above_hull_meV_per_atom": 43, "magnetic_order": "antiferromagnetic"}, "notes_on_the_results": {"notes": ["The plasma frequency is 3.93 eV along b, 1.82 along c and 1.38 along a, with a root mean square of 2.62. On their own k-mesh, these sums have 0.46 states per eV and atom at the Fermi level.", "The resistivity times λ is 10.1 × 10⁻¹⁶ Ω m² along b, 38.7 along c and 65.9 along a, with a harmonic mean of 21.4.", "The remaining notes are on the crystal's structure and ground state.", "The crystal lies 43 meV per atom above another structure of this formula, one from our own calculations in space group I4/mmm.", "In its magnetic order, a distortion shifts atoms by up to 0.09 Å, which is averaged out in the structure that is given."]}, "run_times": {"this_property": ["r²SCAN single point with band energies, 3 runs (8 atoms, 1,728 k-points, spin-polarised): from 20 s (bands at 115 k-points) to 29 s (bands at 320 k-points) on 16 vCPUs (AMD EPYC), summing to 70 s.", "BoltzTraP2, band interpolation and Boltzmann transport, 2 runs (8 atoms, 12 bands): 6 s (115 irreducible k-points) and 6 s (296 irreducible k-points) on 4 vCPUs (AMD EPYC).", "Together these used 19 vCPU-minutes."]}}